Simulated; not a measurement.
{"formula": "Co3FeO8", "space_group": "Cc", "property": "effective masses", "method": {"name": "r²SCAN+U without spin–orbit coupling or phonons, as the bare bands' conductivity masses, averaged over each edge's carriers at 300 K", "program": "The DFT code and BoltzTraP2 26.3.1"}, "notes": ["A carrier's mass is the harmonic mean over directions.", "The distance to the next band is the least at one k-point, among the states within 0.1 eV of the edge.", "A density-of-states mass is that of one band with both spins which would hold as many carriers.", "The moments are held in their order, which a real crystal may have lost at 300 K. Another order, even of nearly the same energy, can halve or double a heavy mass.", "These masses can depend strongly on the U, and with the same U two codes differed by a quarter in one of our tests. Real carriers in such a crystal may hop as small polarons, which are left out.", "Coordinates of k are in the reciprocal axes of the conventional cell.", "The remaining notes are on the crystal's structure and ground state.", "In our tests on oxides, the gap in r²SCAN with a U missed measured ones by 0.5 eV on average, and was about as often too wide as too narrow.", "r²SCAN+U can choose the wrong magnetic order, or give one to a crystal that really has none.", "With a U, an order of the d orbitals can distort a crystal far more than it really does."], "caution": "Some of these results are doubtful; see the notes after them.", "structure": {"cell": {"a": 5.55, "b": 9.666, "c": 8.779, "beta": 91.7}, "sites": [["Co", "4a", 0, 0.0824, 0], ["Co", "4a", 0.0044, 0.4148, 0.4942], ["Co", "4a", 0.2461, 0.1673, 0.4991], ["Fe", "4a", 0.2505, 0.332, 0.2163], ["O", "4a", 0.0135, 0.0798, 0.6069], ["O", "4a", 0.0206, 0.2561, 0.3776], ["O", "4a", 0.2483, 0.0009, 0.8911], ["O", "4a", 0.2495, 0.3347, 0.6073], ["O", "4a", 0.2488, 0.4814, 0.3752], ["O", "4a", 0.2515, 0.1613, 0.1065], ["O", "4a", 0.4653, 0.261, 0.3759], ["O", "4a", 0.4979, 0.0842, 0.6044]], "relaxed_in": "r²SCAN+U (U = 2.3 eV on Co and 2.5 eV on Fe)", "starting_structure": "a calculated one from the Materials Project"}, "values": {"electron_mass_mₑ": 4.9, "electron_masses_by_direction_mₑ": {"at 13° from the normal to the ab plane": 3.3, "at 13° from a": 5.0, "along b": 9.2}, "electron_density_of_states_mass_mₑ": 5.7, "effective_density_of_conduction_states_at_300_K_per_cm3": 3.4e+20, "conduction_bottom_at": "near k = (0.4, 0.33, −0.44)", "distance_to_the_next_conduction_band_of_its_spin_eV": 0.09, "distance_to_the_conduction_bottom_of_the_other_spin_eV": 1.14, "hole_mass_mₑ": 7.3, "hole_masses_by_direction_mₑ": {"at 15° from a": 4.8, "at 15° from the normal to the ab plane": 7.8, "along b": 14}, "hole_density_of_states_mass_mₑ": 6.1, "effective_density_of_valence_states_at_300_K_per_cm3": 3.8e+20, "valence_top_at": "near k = (0.43, 0, −0.03)", "distance_to_the_next_valence_band_of_its_spin_eV": 0.0, "distance_to_the_valence_top_of_the_other_spin_eV": 0.47}, "ground_state": {"method": "r²SCAN+U", "program": "dft", "energy_above_hull_meV_per_atom": 206, "magnetic_order": "ferrimagnetic", "kind_of_order_is_decided_in_this_method": false}, "notes_on_the_results": {"notes": ["HSE06 puts the conduction bottom at zone-boundary point k = (0.5, 0.5, −0.5), so the electrons' masses may differ from these.", "The gap of these bands, 0.19 eV, is well under HSE06's, 1.02, but HSE06 can overstate the gaps of such compounds, so either may be the nearer.", "The real crystal may be a metal, without these band edges.", "The remaining notes are on the crystal's structure and ground state.", "The crystal's relaxation began in space group P6_3mc with 24 atoms in the primitive cell, and didn't keep that symmetry.", "The magnetic order is undecided, since the states that were compared may fill their orbitals differently."], "on_the_method": {"known_error": "We have no test on magnets or on bands as narrow as its electrons' and holes', whose masses depend strongly on the functional and the U, and whose real carriers often hop as small polarons."}}, "run_times": {"this_property": ["r²SCAN+U single point with band energies, 6 runs (24 atoms, 600 k-points, spin-polarised): from 98 s (bands at 69 k-points) to 4.4 min (bands at 320 k-points) on 16 vCPUs (AMD EPYC), summing to 17 min.", "BoltzTraP2, band interpolation and Boltzmann transport (24 atoms, 8 bands, 377 irreducible k-points): 10 s on 4 vCPUs (AMD EPYC).", "Together these used 4.4 vCPU-hours."]}}